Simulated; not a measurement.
{"formula": "ErCd3", "space_group": "Cmcm", "property": "dilute substitutional solute", "of": {"solute": "Cu"}, "method": {"name": "r²SCAN supercell, relaxed in a fixed cell and corrected for its strain", "program": "our DFT code", "known_error": "In pure non-magnetic metals, plain r²SCAN missed 22 measured heats of solution by 0.13 eV on average and up to 0.5, 32 changes of volume by 0.6 Å³ and up to 3.8, with transition metals' the worst, and 18 bindings with a vacancy by 0.07 eV and up to 0.2, and all three heats at saturation were 0.3 to 0.7 eV too high; no compound was checked."}, "notes": ["One atom of Cu took the place of one of Cd or Er in a supercell of 48 atoms that repeats every 9.6 Å, and the atoms were relaxed in the fixed cell. Each of three unlike sites was calculated.", "No site between the atoms was calculated. Each cell was relaxed again after the Cu had been pushed 0.3 Å off its place, so that no symmetry could hold it. That gained no more than 0.02 eV. A lower form may still have been missed. Zero-point motion and the entropy of vibrations are left out. The 4f electrons of Er are held in the core, so their moments are left out, and their number can't change.", "An element's sites are numbered in the order in which the structure lists them.", "The remaining notes are on the crystal's structure and ground state.", "Er is calculated as trivalent, with its 4f electrons held in the core, so their moment and levels are left out. Its PAW file is pslibrary's, regenerated with an added f projector that was set by agreement with VASP."], "values": {"replaces": "Cd", "site": ["Cd", "8g", 0.215, 0.4053, 0.25], "heat_of_solution_from_its_element_eV": 0.4, "chemical_potential_of_the_replaced_atom_for_that_heat_from_its_element_eV": -0.17, "heat_of_solution_at_saturation_eV": 0.59, "change_of_volume_Å3_per_solute_atom": -9.3}, "structure": {"cell": {"a": 7.085, "b": 10.733, "c": 4.796}, "sites": [["Er", "4c", 0, 0.1338, 0.25], ["Cd", "4c", 0, 0.6763, 0.25], ["Cd", "8g", 0.215, 0.4053, 0.25]], "relaxed_in": "r²SCAN", "starting_structure": "a calculated one from the Materials Project"}, "ground_state": {"method": "r²SCAN", "program": "our DFT code", "energy_above_hull_meV_per_atom": 0, "magnetic_order_without_4f_moments": "none"}, "notes_on_the_results": {"notes": ["Its heat of solution on Cd2 is 0.40 eV, counted from fcc Cu (space group Fm-3m). That is for the growth of the host that favours the solute most, with a chemical potential, counted from the element at 0 K, of −0.17 eV for Cd, in equilibrium with solid ErCd₂ from the Materials Project. The heat would be 0.43 eV on Cd1 and 0.96 eV on Er, in the growth that favours each. So those differences needn't be site preferences. The Cu prefers the site of Cd2 to that of Er by 0.98 eV where the host is grown poorest in Cd, and the site of Cd2 to that of Er by 0.41 eV where it is poorest in Er. At saturation the heat on Cd2 is 0.59 eV, with chemical potentials, counted from the elements at 0 K, of −0.19 eV for Cu and −0.17 eV for Cd, in equilibrium with solid ErCd₂ from the Materials Project and solid ErCu₄Cd from the Materials Project. The higher the heat at saturation, the less dissolves.", "With the Cu on Cd2, relaxing moves the nearest atoms: 7 Cd by 0.01 to 0.13 Å inwards; 4 Er by 0.10 Å inwards on average. The Cu ends 0.08 Å off the site, and as nearest neighbours has 7 Cd at 2.89 to 3.19 Å and 4 Er at 3.01 to 3.32 Å. By the cell's stress and the host's bulk modulus, each atom of Cu would shrink the crystal by 9.3 Å³, or 41% of a mean atom's volume. For the fixed cell's strain, 0.01 eV has been taken off its energy there. The Cu has next to no moment.", "On Cd1 the Cu would change the volume by −9.1 Å³, and has 8 Cd at 2.90 to 3.33 Å and 2 Er at 3.01 Å. On Er it would change the volume by −6.3 Å³, ends 0.96 Å off the site, and has 6 Cd at 2.61 to 2.93 Å and 2 Er at 3.06 Å."]}, "run_times": {"this_property": ["Choice of a supercell: 3 s on 16 vCPUs (AMD EPYC).", "Our DFT code, r²SCAN single point, 2 runs (8 atoms, 768 k-points): 26 to 52 s each on 4 vCPUs.", "Our DFT code, r²SCAN single point, 7 runs: from 11 s (8 atoms, 768 k-points) to 3.9 min (48 atoms, 128 k-points) on 16 vCPUs, summing to 13 min.", "Our DFT code, r²SCAN relaxation in a fixed cell, 9 runs (48 atoms, 16 k-points): from 46 s (4 steps) to 2.0 min (7 steps) on 16 vCPUs (Intel Xeon), summing to 12 min.", "Together these used 6.9 vCPU-hours.", "Its runs, timed or not, include those on the perfect crystal, but not any shared ones behind its elements' energies and its competing phases."]}}